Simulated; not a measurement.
{"formula": "HgZnSe2", "space_group": "Pna2_1", "property": "point defect", "of": {"defect": "Se on Hg's site"}, "method": {"name": "HSE06 supercell at one k-point, with the atoms held where r²SCAN+rVV10 left them after a search in PBEsol, and corrected for its size", "program": "VASP 6.6.1, with our DFT code for the band gap and the permittivities, and pydefect 0.10.1 for the correction", "known_error": "This sort of defect wasn't checked systematically, but donors' levels deeper than 0.1 eV were 0.3 eV from measured ones on average, and anion vacancies' 0.5 eV."}, "notes": ["Charges from +4 to −2 were calculated, in a supercell of 48 atoms whose images lie 9.9 Å apart. There, at one mean-value k-point, away from Γ, VASP relaxed 27 defect structures with PBEsol, and then, with r²SCAN+rVV10, the best at each charge that the defect held. A relaxation stops, often at its first step in the second functional, once it is predicted to gain under 4 meV more in the first or 8 meV in the second, and that gain is counted. One that runs out of steps may have up to 50 meV left. The size correction (after Kumagai and Oba) uses a static permittivity of 13.9 to 15.2 by axis.", "Only the nearest neighbours are listed, so longer bonds may be left out.", "The remaining notes are on the crystal's structure and ground state.", "Without spin–orbit coupling, a narrow gap in r²SCAN+rVV10 of a compound of Sb, Te, Hg or Tl can be too wide as well as too narrow."], "caution": "Some of these results are doubtful; see the notes after them.", "structure": {"cell": {"a": 7.162, "b": 8.323, "c": 6.83}, "sites": [["Hg", "4a", 0.0875, 0.1241, 0], ["Zn", "4a", 0.0788, 0.6255, 0.0027], ["Se", "4a", 0.0678, 0.6113, 0.6452], ["Se", "4a", 0.0963, 0.1387, 0.6113]], "relaxed_in": "r²SCAN+rVV10", "starting_structure": "a calculated one from the Alexandria database"}, "values": {"host_band_gap_eV": 1.07, "stable_charges": [2, 1, 0], "transition_levels": [{"charges": "+2/+1", "above_valence_band_eV": 0.13, "below_conduction_band_eV": 0.94}, {"charges": "+1/0", "above_valence_band_eV": 0.21, "below_conduction_band_eV": 0.86}]}, "ground_state": {"method": "r²SCAN+rVV10", "program": "our DFT code", "energy_above_hull_meV_per_atom": 20, "magnetic_order": "none"}, "notes_on_the_results": {"notes": ["VASP then ran HSE06 on five of the defect's structures and on the perfect cell, with the atoms held. Those are the states that were stable in r²SCAN or might become so, and the hybrid hasn't tested any other charge. The valence-band top is the perfect cell's highest level, moved by r²SCAN's step from its k-point to the true top, and the gap of 1.1 eV is HSE06's by our DFT code. These values leave out spin–orbit coupling, which narrows the ground state's gap by 0.10 eV.", "As the Fermi level rises through the gap, the defect's charge goes from +2 to +1, then 0. (+2/+1) lies 0.13 eV above the valence-band top and 0.94 eV below the conduction-band bottom. (+1/0) lies 0.21 eV above the valence-band top and 0.86 eV below the conduction-band bottom. No negative state was found to be stable in the gap (though the crossing (0/−1) lies only 0.43 eV inside the conduction band).", "Counting from the valence-band top, the study from r²SCAN+rVV10's energies, in the same gap, has (+2/+1) at 0.08 eV; (+1/0) at 0.22 eV.", "At a charge of +2, it has 4 Se at 2.48 to 2.70 Å, where Hg had 4 Se at 2.66 Å. At a charge of +1, with one unpaired electron and 69% of the atoms' spin on two Se, it has 3 Se at 2.53 to 2.61 Å, where Hg had 4 Se at 2.66 Å (of which 1 Se is now 3.13 Å away), and lies 0.5 Å off the site. At a charge of 0, it has 3 Se at 2.55 to 2.60 Å, where Hg had 4 Se at 2.66 Å (of which 1 Se is now 3.38 Å away), and lies 0.8 Å off the site.", "That near the valence-band top, and at so high a charge, (+2/+1) may not lie in the gap at all, given the error of the correction for the cell's size.", "The charge +1 is stable by only 0.04 eV, which is within this method's error, so it may not be stable at all.", "Another form of this crystal is 3 meV per atom lower, so this one may be unstable to a distortion that this supercell can't hold."]}, "run_times": {"this_property": ["Our DFT code, r²SCAN single point, 2 runs (16 atoms): 31 s (36 k-points) and 46 s (96 k-points) on 4 vCPUs (AMD EPYC).", "Our DFT code, r²SCAN single point with band energies (16 atoms, 72 k-points, bands at 93 k-points): 37 s on 16 vCPUs (AMD EPYC).", "Our DFT code, r²SCAN single point with band energies, 2 runs (16 atoms, bands at 4 k-points): 30 s (54 k-points) and 61 s (72 k-points) on 4 vCPUs (AMD EPYC).", "Our DFT code, HSE06 single point (16 atoms, 54 k-points): 2.6 min on 32 vCPUs (AMD EPYC).", "Our DFT code, r²SCAN DFPT Γ-point phonons, permittivity and Born charges with their ground state (16 atoms, 96 k-points, further k-points of its own for the field's response): 5.2 min on 16 vCPUs (AMD EPYC).", "pydefect, finite-size charge corrections, 29 runs: 1 to 3 s each on 4 vCPUs, summing to 58 s.", "Its runs, timed or not, include those on the perfect crystal, and the semilocal search for the defect's structures."]}}